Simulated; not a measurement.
{"material": "amorphous B₀.₆Sm₀.₄O₁.₅ on monolayer WSe₂", "family": "amorphous insulators on monolayer channels", "design": {"channel": "WSe2", "host": "B", "guest": "Sm", "share": 0.4, "nitrogen": 0}, "what": "one periodic stack of amorphous B₀.₆Sm₀.₄O₁.₅ and monolayer WSe₂, with two interfaces", "formula": "Sm22W12B32H8O85Se24", "method": "A stack is periodic, with one perfect trigonal prismatic sheet of 12 formula units between the two faces of a film of the insulator. The film was melted and quenched alone by the learned potential PET-MAD, with every mass set to 25 u, and four hydrogens on each face, which extra anions balance (two H₂O in an oxide). Restraints kept it within 21 Å, the anions apart, and each hydrogen on an anion near its face. That potential, with D3's dispersion, laid the sheet on the film and set the stack's height. Then r²SCAN+rVV10 relaxed its atoms for up to about eight steps at Γ, and r²SCAN at one other k-point lined up the sheet and the film's middle by the potentials at their atoms. The insulator's edges are medians over 6 cells of the glass alone, which PET-MAD quenched and r²SCAN relaxed. They are from PBE0 with 1/ε∞ of exact exchange, in one snapshot of PET-MAD's zero-point and 300 K vibrations. The sheet is cut from the 2H crystal, as r²SCAN+rVV10 relaxes that. Its edges are the free sheet's in HSE06, each moved as spin–orbit coupling moves r²SCAN's. The code is our DFT code, but for the crystal, the spin–orbit shifts and the glass's ε∞, which are VASP's.", "check_against_measurements": {"summary": "This method failed its check, against 20 barriers for holes by photoemission on MoS₂ and WS₂ of one or more layers. A change of insulator was 1.31 eV off (root mean square), where 0.5 was allowed and predicting no change gives 1.28. The values were 1.0 eV off, and the worst, one each of TiO₂ and ZnO, 2.5 eV. Three changes of channel on silica were 0.95 eV off, against 0.57. Six conduction edges by internal photoemission were from 0.4 eV too low to 1.4 eV too high. These figures are from before hydrogen was tethered to the anions in the melt. The channel's gap, which the barrier for electrons subtracts, is unchecked, as are the density, the permittivity and the bonds.", "properties": {}}, "known_limit": "Where our DFT code holds a lanthanide's 4f shell in the core, it uses pslibrary's PAW files with an added f projector. That projector was set by agreement with VASP, so a repeat in VASP isn't wholly independent.", "caveats": ["The barriers rest on the dipoles of the film's faces, which the potential and the assumed amount of hydrogen set, and the standard errors leave that out. The potential feels no long-range field, and nothing keeps a film unpolarised. So a stack's barriers are for the film's middle, between faces whose own can differ by 2 eV. An insulator that is grown on a sheet may meet it quite differently, and its screening of the sheet's gap isn't included.", "A stack has a gap if r²SCAN gives it over 0.3 eV at its one k-point. The others are averaged in, and the mean is unsound if they are the majority.", "The learned potential treated Sm as Y. DFT has Sm with its 4f shell in the core, so the edges leave out any 4f levels.", "By our own rule, a cell is partly crystallised if its cations' strongest Bragg peak is over half a perfect crystal's. Glassy ones have 0.15 to 0.4 of it, and some lie between.", "The hybrid's gaps of these glasses can miss those of real films by about 2 eV either way. Silica's is 9.9 eV against a measured 8.9 (Afanas'ev and Stesmans, 2000).", "The quick quench leaves defects in some films, such as molecules of water, or silicon with under four anions."], "this_stack": {"electron_barrier_ev": 1.833, "hole_barrier_ev": 3.647, "r2scan_gap_at_one_k_point_ev": 2.292}, "mean_of_all_stacks": {"electron_barrier_ev": 2.225, "hole_barrier_ev": 3.255, "percent_with_a_gap": 100.0}, "partly_crystallised": false, "strongest_bragg_peak_of_the_cations": 0.153, "closest_pair_across_without_hydrogen": {"atoms": "Se–O", "angstrom": 2.99}, "hydrogens_on_no_anion": 0, "oxygens_with_two_or_more_hydrogens": 0, "quench_ps": 15.3, "structure_from_learned_potential": {"lattice_angstrom": [[11.424, 0.0, 0.0], [-5.712, 9.894, 0.0], [0.0, 0.0, 25.549]], "sites_fractional": [["W", 0.1799, 0.6641, 0.0712], ["Se", 0.8458, 0.3307, 0.0079], ["Se", 0.8462, 0.3318, 0.1369], ["W", 0.346, 0.9977, 0.0714], ["Se", 0.0117, 0.6637, 0.0068], ["Se", 0.0135, 0.6646, 0.1365], ["W", 0.1794, 0.1639, 0.0718], ["Se", 0.8455, 0.8305, 0.0068], ["Se", 0.8451, 0.8306, 0.1372], ["W", 0.3462, 0.4974, 0.0711], ["Se", 0.0122, 0.1637, 0.0069], ["Se", 0.0131, 0.164, 0.1367], ["W", 0.5122, 0.8301, 0.0709], ["Se", 0.1785, 0.4966, 0.0062], ["Se", 0.1809, 0.4982, 0.1363], ["W", 0.5125, 0.3309, 0.0719], ["Se", 0.1784, 0.997, 0.0067], ["Se", 0.1795, 0.9973, 0.1368], ["W", 0.679, 0.6639, 0.0719], ["Se", 0.3459, 0.3301, 0.0063], ["Se", 0.3457, 0.3313, 0.1368], ["W", 0.8455, 0.9969, 0.0719], ["Se", 0.5133, 0.6637, 0.006], ["Se", 0.5118, 0.6642, 0.1364], ["W", 0.6787, 0.1642, 0.0724], ["Se", 0.3457, 0.8309, 0.0058], ["Se", 0.347, 0.831, 0.1356], ["W", 0.8455, 0.4979, 0.0722], ["Se", 0.5136, 0.1649, 0.0066], ["Se", 0.5117, 0.164, 0.137], ["W", 0.0119, 0.831, 0.072], ["Se", 0.6798, 0.4973, 0.0073], ["Se", 0.6785, 0.4974, 0.1374], ["W", 0.0131, 0.331, 0.072], ["Se", 0.6798, 0.9984, 0.0068], ["Se", 0.6774, 0.996, 0.1366], ["O", 0.0927, 0.1255, 0.372], ["O", 0.0335, 0.4266, 0.3679], ["B", 0.7645, 0.5812, 0.7179], ["O", 0.0486, 0.4526, 0.5748], ["B", 0.9694, 0.8217, 0.7075], ["O", 0.8527, 0.1414, 0.8932], ["B", 0.1376, 0.6564, 0.7757], ["B", 0.2131, 0.1724, 0.3982], ["O", 0.666, 0.2745, 0.461], ["O", 0.5279, 0.3117, 0.4049], ["O", 0.615, 0.5185, 0.5008], ["O", 0.8382, 0.7401, 0.5592], ["B", 0.815, 0.2138, 0.7431], ["O", 0.6714, 0.2555, 0.2901], ["Sm", 0.5183, 0.3751, 0.6416], ["O", 0.2267, 0.7154, 0.7344], ["O", 0.5238, 0.0169, 0.5074], ["Sm", 0.8474, 0.6071, 0.4932], ["Sm", 0.0651, 0.9214, 0.3391], ["Sm", 0.9723, 0.0895, 0.6974], ["O", 0.1836, 0.2428, 0.7035], ["O", 0.5987, 0.4163, 0.3008], ["O", 0.3433, 0.1593, 0.5111], ["O", 0.5604, 0.3178, 0.8554], ["Sm", 0.474, 0.4729, 0.4302], ["O", 0.0276, 0.5237, 0.7716], ["O", 0.516, 0.0623, 0.3689], ["Sm", 0.5911, 0.9936, 0.7814], ["B", 0.1271, 0.1644, 0.8012], ["B", 0.8739, 0.1048, 0.4913], ["B", 0.284, 0.2494, 0.7313], ["O", 0.8298, 0.1757, 0.2365], ["O", 0.6078, 0.802, 0.7734], ["O", 0.8307, 0.4888, 0.2875], ["Sm", 0.2153, 0.2683, 0.5256], ["O", 0.8078, 0.0526, 0.4461], ["Sm", 0.718, 0.7593, 0.6242], ["O", 0.9229, 0.7868, 0.2738], ["O", 0.2775, 0.0984, 0.3907], ["O", 0.223, 0.7393, 0.6429], ["B", 0.5645, 0.1068, 0.6656], ["B", 0.7028, 0.8379, 0.8085], ["O", 0.3666, 0.495, 0.2647], ["O", 0.0099, 0.0706, 0.7818], ["O", 0.7193, 0.9476, 0.8416], ["O", 0.259, 0.2851, 0.4301], ["O", 0.253, 0.1766, 0.7817], ["B", 0.1966, 0.6895, 0.5034], ["O", 0.723, 0.2287, 0.7708], ["B", 0.014, 0.3236, 0.5903], ["O", 0.0185, 0.8585, 0.842], ["Sm", 0.9138, 0.352, 0.2954], ["B", 0.5548, 0.9397, 0.644], ["O", 0.2641, 0.6791, 0.3126], ["Sm", 0.9871, 0.2286, 0.3995], ["B", 0.404, 0.2131, 0.5581], ["O", 0.5609, 0.5069, 0.8966], ["O", 0.2407, 0.756, 0.5523], ["O", 0.4518, 0.9987, 0.2623], ["O", 0.9359, 0.3174, 0.7217], ["O", 0.1011, 0.8983, 0.7192], ["B", 0.8409, 0.1017, 0.5898], ["B", 0.6564, 0.3619, 0.4268], ["B", 0.6972, 0.388, 0.2901], ["O", 0.8556, 0.8436, 0.3613], ["O", 0.3329, 0.2458, 0.593], ["O", 0.7675, 0.5197, 0.8763], ["O", 0.2537, 0.9898, 0.2907], ["O", 0.0847, 0.5241, 0.6826], ["O", 0.0811, 0.6524, 0.4787], ["O", 0.4185, 0.3177, 0.7198], ["O", 0.137, 0.7294, 0.8156], ["O", 0.4296, 0.0454, 0.7865], ["B", 0.9636, 0.5054, 0.5716], ["O", 0.0186, 0.7216, 0.3684], ["Sm", 0.5019, 0.8323, 0.533], ["Sm", 0.6866, 0.2131, 0.5403], ["O", 0.349, 0.8617, 0.4094], ["Sm", 0.2122, 0.9497, 0.7896], ["O", 0.5362, 0.2567, 0.5715], ["B", 0.1587, 0.7095, 0.5957], ["O", 0.3325, 0.5842, 0.4029], ["O", 0.5258, 0.9804, 0.6926], ["O", 0.6218, 0.8321, 0.271], ["O", 0.8121, 0.7835, 0.4716], ["O", 0.8545, 0.3442, 0.8861], ["B", 0.7823, 0.2084, 0.8834], ["B", 0.0136, 0.4523, 0.7258], ["O", 0.1417, 0.2512, 0.8409], ["O", 0.8376, 0.0118, 0.6225], ["O", 0.6831, 0.8119, 0.5414], ["O", 0.8948, 0.8665, 0.6825], ["O", 0.9024, 0.6858, 0.7259], ["O", 0.8413, 0.4459, 0.5489], ["O", 0.8372, 0.1625, 0.3411], ["B", 0.5217, 0.513, 0.5367], ["O", 0.231, 0.8005, 0.2437], ["O", 0.7962, 0.0754, 0.5372], ["O", 0.5415, 0.8722, 0.3624], ["Sm", 0.4473, 0.1832, 0.3189], ["O", 0.5716, 0.2187, 0.6805], ["O", 0.3149, 0.2564, 0.2795], ["B", 0.3834, 0.6629, 0.4453], ["Sm", 0.6541, 0.0425, 0.2949], ["B", 0.1784, 0.6595, 0.686], ["O", 0.3006, 0.671, 0.4852], ["O", 0.7567, 0.4928, 0.4174], ["Sm", 0.4362, 0.0932, 0.4478], ["O", 0.7219, 0.4939, 0.759], ["O", 0.7989, 0.7977, 0.8175], ["B", 0.3155, 0.9313, 0.2656], ["B", 0.4631, 0.9258, 0.3802], ["O", 0.6953, 0.575, 0.6744], ["B", 0.2001, 0.6844, 0.2692], ["B", 0.9174, 0.8852, 0.8466], ["O", 0.092, 0.5619, 0.25], ["O", 0.0982, 0.2768, 0.5926], ["B", 0.6289, 0.4445, 0.876], ["B", 0.8309, 0.0233, 0.873], ["Sm", 0.7133, 0.8463, 0.4098], ["O", 0.8744, 0.2364, 0.602], ["B", 0.7778, 0.7834, 0.5228], ["O", 0.5432, 0.8287, 0.6244], ["Sm", 0.1455, 0.644, 0.3894], ["O", 0.5152, 0.7286, 0.4594], ["O", 0.9166, 0.975, 0.8824], ["O", 0.6452, 0.1323, 0.8725], ["O", 0.591, 0.628, 0.3699], ["B", 0.3444, 0.3761, 0.2707], ["Sm", 0.8973, 0.6354, 0.8155], ["O", 0.7901, 0.0869, 0.7328], ["Sm", 0.7937, 0.633, 0.3394], ["O", 0.0211, 0.6379, 0.5899], ["O", 0.5488, 0.5451, 0.5886], ["O", 0.5941, 0.065, 0.6168], ["O", 0.3936, 0.4675, 0.5147], ["Sm", 0.5514, 0.2713, 0.7726], ["Sm", 0.4571, 0.6701, 0.3209], ["O", 0.0078, 0.1983, 0.4897], ["H", 0.047, 0.582, 0.2222], ["H", 0.6885, 0.8197, 0.2527], ["H", 0.958, 0.7575, 0.2457], ["H", 0.884, 0.1388, 0.224], ["H", 0.4658, 0.4436, 0.8989], ["H", 0.8066, 0.3957, 0.883], ["H", 0.2352, 0.3072, 0.8501], ["H", 0.6056, 0.1918, 0.8696]]}, "structure_after_r2scan": {"lattice_angstrom": [[11.424, 0.0, 0.0], [-5.712, 9.894, 0.0], [0.0, 0.0, 25.549]], "sites_fractional": [["W", 0.1829, 0.6516, 0.0687], ["Se", 0.8484, 0.3178, 0.0052], ["Se", 0.8491, 0.3203, 0.1352], ["W", 0.349, 0.9849, 0.0694], ["Se", 0.0149, 0.6518, 0.0037], ["Se", 0.0155, 0.6526, 0.1333], ["W", 0.1827, 0.1512, 0.0697], ["Se", 0.8479, 0.8179, 0.0039], ["Se", 0.8485, 0.8184, 0.1348], ["W", 0.3492, 0.4851, 0.0692], ["Se", 0.0165, 0.1522, 0.0045], ["Se", 0.0163, 0.1515, 0.1349], ["W", 0.516, 0.8177, 0.0687], ["Se", 0.1817, 0.4839, 0.0037], ["Se", 0.1835, 0.4858, 0.1345], ["W", 0.5158, 0.3183, 0.07], ["Se", 0.1827, 0.9856, 0.0037], ["Se", 0.1826, 0.9847, 0.135], ["W", 0.6818, 0.6513, 0.0695], ["Se", 0.3492, 0.3177, 0.0043], ["Se", 0.349, 0.3188, 0.135], ["W", 0.8488, 0.985, 0.0695], ["Se", 0.516, 0.6511, 0.0035], ["Se", 0.5152, 0.6515, 0.1348], ["W", 0.6819, 0.1517, 0.0702], ["Se", 0.3493, 0.8187, 0.0034], ["Se", 0.3508, 0.8177, 0.1337], ["W", 0.8479, 0.485, 0.0694], ["Se", 0.5162, 0.1522, 0.0043], ["Se", 0.5149, 0.1513, 0.1354], ["W", 0.0156, 0.8197, 0.0691], ["Se", 0.6816, 0.4842, 0.0047], ["Se", 0.6823, 0.4854, 0.1355], ["W", 0.0158, 0.3186, 0.0699], ["Se", 0.6827, 0.9859, 0.0041], ["Se", 0.6807, 0.9835, 0.1347], ["O", 0.0737, 0.134, 0.3775], ["O", 0.0182, 0.4366, 0.3658], ["B", 0.7825, 0.5941, 0.7208], ["O", 0.0451, 0.4458, 0.5739], ["B", 0.9931, 0.8311, 0.707], ["O", 0.8706, 0.1519, 0.8928], ["B", 0.1534, 0.6584, 0.7754], ["B", 0.1967, 0.1772, 0.4017], ["O", 0.6579, 0.2782, 0.4565], ["O", 0.5129, 0.3074, 0.4], ["O", 0.6138, 0.5231, 0.5002], ["O", 0.8512, 0.7554, 0.5524], ["B", 0.829, 0.2135, 0.7508], ["O", 0.664, 0.2568, 0.2809], ["Sm", 0.5367, 0.3865, 0.6428], ["O", 0.2441, 0.7074, 0.7343], ["O", 0.5153, 0.016, 0.5057], ["Sm", 0.8522, 0.6161, 0.4836], ["Sm", 0.0523, 0.9356, 0.3376], ["Sm", 0.9966, 0.1095, 0.6991], ["O", 0.2036, 0.283, 0.7172], ["O", 0.5848, 0.414, 0.2901], ["O", 0.329, 0.1603, 0.5155], ["O", 0.5665, 0.3095, 0.8637], ["Sm", 0.4691, 0.4799, 0.4295], ["O", 0.0414, 0.5245, 0.7727], ["O", 0.5051, 0.0638, 0.365], ["Sm", 0.5965, 0.9912, 0.7904], ["B", 0.1556, 0.1807, 0.8022], ["B", 0.8597, 0.1065, 0.4992], ["B", 0.312, 0.2903, 0.7391], ["O", 0.84, 0.1659, 0.2359], ["O", 0.6126, 0.794, 0.784], ["O", 0.8199, 0.4905, 0.2795], ["Sm", 0.2097, 0.2792, 0.5322], ["O", 0.7897, 0.0628, 0.4541], ["Sm", 0.7345, 0.7709, 0.6242], ["O", 0.9239, 0.7903, 0.269], ["O", 0.2569, 0.1005, 0.3911], ["O", 0.2322, 0.7328, 0.643], ["B", 0.5684, 0.1038, 0.6677], ["B", 0.7084, 0.8321, 0.819], ["O", 0.318, 0.4739, 0.2609], ["O", 0.0621, 0.0606, 0.7829], ["O", 0.724, 0.9407, 0.8526], ["O", 0.2484, 0.2887, 0.4344], ["O", 0.2946, 0.2223, 0.7895], ["B", 0.1957, 0.6931, 0.5037], ["O", 0.7302, 0.2287, 0.7722], ["B", 0.0046, 0.3222, 0.5973], ["O", 0.0234, 0.8482, 0.8527], ["Sm", 0.9089, 0.3535, 0.2898], ["B", 0.5603, 0.9374, 0.647], ["O", 0.2491, 0.6879, 0.308], ["Sm", 0.9692, 0.2427, 0.405], ["B", 0.3955, 0.2136, 0.5617], ["O", 0.5569, 0.5023, 0.8953], ["O", 0.2398, 0.7562, 0.5531], ["O", 0.4371, 0.0007, 0.2566], ["O", 0.943, 0.3155, 0.7241], ["O", 0.1266, 0.8965, 0.7162], ["B", 0.8291, 0.105, 0.5976], ["B", 0.6425, 0.3599, 0.4211], ["B", 0.6869, 0.3887, 0.2807], ["O", 0.833, 0.8551, 0.3494], ["O", 0.3326, 0.252, 0.5983], ["O", 0.7679, 0.5153, 0.8837], ["O", 0.2379, 0.9825, 0.2882], ["O", 0.0896, 0.5201, 0.683], ["O", 0.0804, 0.6585, 0.4795], ["O", 0.441, 0.3506, 0.7218], ["O", 0.1535, 0.7343, 0.8144], ["O", 0.4336, 0.0478, 0.7909], ["B", 0.9648, 0.5064, 0.5704], ["O", 0.9931, 0.7307, 0.3758], ["Sm", 0.4984, 0.8318, 0.5353], ["Sm", 0.6832, 0.2156, 0.5376], ["O", 0.3409, 0.8661, 0.4074], ["Sm", 0.2106, 0.96, 0.7942], ["O", 0.5287, 0.2533, 0.5712], ["B", 0.1616, 0.7059, 0.5974], ["O", 0.3202, 0.5864, 0.4006], ["O", 0.5518, 0.9877, 0.6968], ["O", 0.606, 0.823, 0.2618], ["O", 0.8085, 0.7921, 0.4653], ["O", 0.8673, 0.3528, 0.8829], ["B", 0.7975, 0.2161, 0.8841], ["B", 0.0227, 0.4507, 0.7273], ["O", 0.1291, 0.2579, 0.8352], ["O", 0.828, 0.0192, 0.632], ["O", 0.6849, 0.8141, 0.5384], ["O", 0.9265, 0.8829, 0.6801], ["O", 0.9166, 0.701, 0.7309], ["O", 0.8461, 0.4537, 0.5454], ["O", 0.8188, 0.1611, 0.3438], ["B", 0.5264, 0.5232, 0.5375], ["O", 0.2185, 0.802, 0.2363], ["O", 0.7831, 0.0691, 0.5458], ["O", 0.5248, 0.8706, 0.3565], ["Sm", 0.4351, 0.1833, 0.3129], ["O", 0.5743, 0.2156, 0.6821], ["O", 0.2733, 0.242, 0.2849], ["B", 0.3757, 0.6656, 0.4426], ["Sm", 0.6449, 0.039, 0.2873], ["B", 0.1894, 0.6536, 0.6865], ["O", 0.2966, 0.6733, 0.4843], ["O", 0.7383, 0.4907, 0.4103], ["Sm", 0.4199, 0.0928, 0.4469], ["O", 0.7368, 0.5009, 0.76], ["O", 0.8073, 0.7952, 0.8266], ["B", 0.3008, 0.9299, 0.2601], ["B", 0.452, 0.9285, 0.376], ["O", 0.7176, 0.5898, 0.676], ["B", 0.1876, 0.6877, 0.263], ["B", 0.926, 0.881, 0.8551], ["O", 0.0842, 0.5634, 0.244], ["O", 0.0843, 0.2709, 0.6068], ["B", 0.63, 0.4395, 0.8815], ["B", 0.844, 0.0275, 0.8778], ["Sm", 0.7037, 0.865, 0.4056], ["O", 0.8635, 0.241, 0.6069], ["B", 0.7814, 0.7917, 0.5177], ["O", 0.5474, 0.8252, 0.6282], ["Sm", 0.1352, 0.6558, 0.3867], ["O", 0.5076, 0.7273, 0.4562], ["O", 0.9358, 0.9858, 0.8849], ["O", 0.6588, 0.1379, 0.8765], ["O", 0.5779, 0.6286, 0.3647], ["B", 0.2977, 0.3574, 0.2712], ["Sm", 0.9096, 0.6271, 0.8218], ["O", 0.8199, 0.0904, 0.7498], ["Sm", 0.7777, 0.6362, 0.3322], ["O", 0.0241, 0.6342, 0.593], ["O", 0.5611, 0.5564, 0.5888], ["O", 0.5797, 0.0541, 0.6174], ["O", 0.3958, 0.4815, 0.5191], ["Sm", 0.5541, 0.2754, 0.7771], ["Sm", 0.4402, 0.6629, 0.3133], ["O", 0.9929, 0.2003, 0.4988], ["H", 0.0409, 0.5797, 0.2142], ["H", 0.6767, 0.8166, 0.2438], ["H", 0.9646, 0.764, 0.2418], ["H", 0.8929, 0.1258, 0.2253], ["H", 0.4617, 0.4377, 0.8943], ["H", 0.8133, 0.3987, 0.8861], ["H", 0.209, 0.3364, 0.8478], ["H", 0.6175, 0.1974, 0.8752]]}, "definitions": "The barrier for holes is the channel's valence edge less the insulator's, and that for electrons is the insulator's conduction edge less the channel's. By our own rule, the glass's valence edge passes over one filled level for every 20 anions, which in oxides usually puts it 0.2 to 0.7 eV under the highest, and with nitrogen can put it further. Its conduction edge passes over up to as many empty levels that are spread over fewer than ten atoms.", "run_times": ["r²SCAN and HSE06 on the channel in our DFT code, 2 runs (3 to 12 atoms): 24 to 45 s each on 16 vCPUs (AMD EPYC, Intel Xeon).", "melt, quench and vibrations of the glass with PET-MAD, 6 runs (115 atoms): 2,542 to 2,805 s each on 4 vCPUs (AMD EPYC).", "r²SCAN relaxation of the glass in our DFT code, 6 runs (115 atoms): 253 to 701 s each on 16 vCPUs (AMD EPYC, Intel Xeon).", "levels of the glass in our DFT code, once with HSE06 and twice with dielectric-dependent PBE0, 6 runs (115 atoms): 222 to 507 s each on 16 vCPUs (AMD EPYC, Intel Xeon).", "melt and quench of the film with PET-MAD, 16 runs (147 atoms): 1,626 to 2,981 s each on 4 vCPUs (AMD EPYC).", "relaxation of the sheet on the film with PET-MAD and D3, 16 runs (183 atoms): 457 to 768 s each on 4 vCPUs (AMD EPYC).", "r²SCAN+rVV10 relaxation of the stack in our DFT code, 16 runs (183 atoms): 88 to 187 s each on 16 vCPUs (AMD EPYC, Intel Xeon)."]}